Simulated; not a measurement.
{"formula": "Rb2Au2P2S6", "space_group": "C2/m", "property": "refractive index and optical absorption", "method": {"name": "r²SCAN+rVV10 by independent particles, moved to HSE06's gap, without excitons, local fields, phonons or spin–orbit coupling", "program": "dft", "known_error": "In our tests on 54 crystals with direct gaps over 1.2 eV, it missed the refractive index measured below the gap by 3% on average, while Abbe numbers were about a quarter too high, and absorption near the edge was often only half the measured."}, "notes": ["Local fields, which are strong in a molecule or a molecular ion, would lower the index most along its bonds, and can halve the birefringence. If p, d or f levels of Au form a band edge, spin–orbit coupling mixes them, which can brighten a weak or forbidden transition, though not one that parity forbids, and can shrink the spread between polarisations.", "The onsets share the error of HSE06's gap. In our tests on 150 semiconductors to which it gave 1 to 4 eV, HSE06 missed the measured gap by 0.3 eV on average, and was up to about 1 eV too narrow in ionic ones.", "Coordinates of k are in the reciprocal axes of the conventional cell.", "The remaining notes are on the crystal's structure and ground state.", "The gap in r²SCAN+rVV10 is typically 20 to 30% too narrow, by our tests."], "caution": "Some of these results are doubtful; see the notes after them.", "values": {"refractive_index_at_long_wavelengths": 2.29, "electronic_permittivity": 5.22, "refractive_index_at_589_nm": 2.41, "refractive_index_at_589_nm_by_polarisation": {"at 6° from a": 2.32, "along b": 2.45, "nearly perpendicular to the ab plane": 2.46}, "birefringence_at_long_wavelengths": 0.128, "birefringence_at_589_nm": 0.147, "abbe_number": null, "onset_of_direct_absorption_at_1_per_μm_eV": 2.69, "onset_above_band_gap_eV": 0.12, "onset_of_direct_absorption_at_10_per_μm_eV": 3.73, "direct_absorption_at_589_nm_per_μm": 0, "efficiency_of_an_ideal_solar_cell_0.5_μm_thick_by_direct_absorption_percent": 7.7}, "structure": {"cell": {"a": 12.083, "b": 6.899, "c": 7.879, "beta": 114.35}, "sites": [["Rb", "4i", 0.2042, 0, 0.7343], ["Au", "4g", 0, 0.244, 0], ["P", "4i", 0.4726, 0, 0.3446], ["S", "4i", 0.2937, 0, 0.2085], ["S", "8j", 0.0604, 0.2517, 0.3177]], "relaxed_in": "r²SCAN+rVV10", "starting_structure": "a calculated one from the Open Quantum Materials Database"}, "ground_state": {"method": "r²SCAN+rVV10", "program": "dft", "energy_above_hull_meV_per_atom": 0, "magnetic_order": "none"}, "notes_on_the_results": {"notes": ["Every transition is moved up by 0.63 eV, which makes the least direct gap 2.65 eV, as in HSE06. The band gap in HSE06 is 2.58 eV, and without phonons nothing is absorbed between the two.", "The transition across r²SCAN+rVV10's least direct gap, at the zone-boundary point k = (0, 0, 0.5), is weak: its Kane energy 2|p|²/m is 0.02 eV, as a mean over polarisations. The first transition at that point whose mean Kane energy is 1 eV or more lies 0.68 eV higher.", "Some polarisation reaches 1 per μm at 2.66 eV, and at 3.50 eV all of them do, a spread of 0.85 eV. The first polarisation lies along b and the last nearly perpendicular to the bc plane, 90° apart.", "Up to 10 eV, the mean ε₂, smoothed by 0.1 eV, has peaks of 6.9 at 5.9 eV and 5.5 at 8.3 eV.", "The mean index rises by 0.1231 from 656 to 486 nm, for an Abbe number of 11.5, which doesn't count, since the crystal absorbs at or near those wavelengths.", "Sunlight (AM1.5G) offers 5.3 mA/cm² above the band gap of 2.58 eV, of which a film 500 nm thick on a mirror, with no reflection at its front, absorbs 3.7 by direct transitions. With only the radiative loss of a perfect absorber with that gap, a film's efficiency would be 7.7%.", "Spin–orbit coupling, which is left out, narrows the least direct gap by 0.10 eV, and may move the onsets by as much."]}, "run_times": {"this_property": ["HSE06 single point with band energies (12 atoms, 30 k-points, bands at 7 k-points): 13 s on 16 vCPUs (AMD EPYC).", "r²SCAN+rVV10 single point with independent-particle optics (12 atoms, 60 k-points, 106 bands, k·p interpolation between the k-points): 53 s on 4 vCPUs (AMD EPYC).", "r²SCAN+rVV10 single point with independent-particle optics (12 atoms, 60 k-points, 1 k-point for the optics, 22 empty bands): 26 s on 4 vCPUs (AMD EPYC).", "Together these used 8.7 vCPU-minutes."]}}